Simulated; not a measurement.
{"formula": "U3Pd20Si6", "space_group": "Fm-3m", "property": "altermagnetism and spin splitting", "method": {"name": "r²SCAN", "program": "dft", "known_error": "Its classing of a given order agreed with a second analysis for all 137 antiferromagnets in our tests, so it is as sure as the calculated order and structure."}, "notes": ["The values leave out spin–orbit coupling.", "The remaining notes are on the crystal's structure and ground state.", "A partly filled 5f shell has several states in r²SCAN, and a calculation can end in one that is up to 0.1 eV per atom above the lowest, with another gap and another ranking of the magnetic orders. In our tests, r²SCAN's volumes for metals with moments on uranium ran from 4% too small to 7% too large.", "The moments on uranium are the spins alone, without the orbital moment, which opposes the spin and is usually as large or larger. The real moments on uranium, and their order, may be quite different, and in many such metals they vanish.", "Spin–orbit coupling, which is left out, splits the 5f bands of uranium, and DFT can miss strong correlation in them, so the real states at the Fermi level may be quite different.", "r²SCAN can give a metal moments that are too large, or that the real one lacks, and can choose the wrong order."], "caution": "The crystal's structure or ground state is in some doubt; see the notes after the results.", "structure": {"cell": {"a": 12.28}, "sites": [["U", "4a", 0, 0, 0], ["U", "8c", 0.25, 0.25, 0.25], ["Pd", "32f", 0.3843, 0.3843, 0.3843], ["Pd", "48h", 0, 0.173, 0.173], ["Si", "24e", 0.2674, 0, 0]], "relaxed_in": "r²SCAN", "starting_structure": "a measured one from the Crystallography Open Database"}, "values": {"is_altermagnet": false, "largest_spin_moment_within_a_sphere_μB": 2.34}, "measured": ["Measured: ordered moment 1.83 μB (for U, on the 8c site, which has the larger moment, at 6 K, by neutron diffraction, on a single crystal)."], "ground_state": {"method": "r²SCAN", "program": "dft", "energy_above_hull_meV_per_atom": 0, "magnetic_order": "antiferromagnetic"}, "notes_on_the_results": {"notes": ["In the calculated order, spins are opposed in half of the U1–U2 pairs at 5.32 Å and in 1/3 of the U2–U2 pairs at 6.14 Å. An element's sites are numbered as they come in the structure. The real crystal's pattern can be another.", "It isn't an altermagnet, since a translation takes one spin's atoms to the other's, which makes the two spins' bands the same at every k-point. None of the orders that were searched is one.", "The remaining notes are on the crystal's structure and ground state.", "In its magnetic order, a distortion shifts atoms by up to 0.02 Å, which is averaged out in the structure that is given."]}}